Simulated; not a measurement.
{"formula": "Ba2CuMoO6", "space_group": "C2", "property": "magnetic ground state among collinear orders", "method": {"name": "r²SCAN+U (U = 3 eV on Cu and 2.7 eV on Mo)", "program": "dft", "known_error": "It can choose the wrong order, or give one to a crystal that really has none, and on three antiferromagnets of divalent Cu in our tests, r²SCAN with a U made the strongest coupling 1.3 to 1.9 times the measured one. Its competing phases and elements may have used any of our builds. Put on one zero, their energies agreed within 0.13 meV per atom in nine of ten, but about one magnetic run in fifty ended in another state."}, "notes": ["The moments are spins alone, and a site's is that within a sphere whose radius is about 0.4 of its atom's shortest bond.", "A label such as O4 counts that element's sites, in the structure's order.", "In our tests on ten oxides and oxychlorides of divalent Cu, the gap in r²SCAN with a U missed measured ones by 0.4 eV on average, and was from 1.0 too narrow to 0.4 too wide.", "With a U, an order of the d orbitals can distort a crystal far more than it really does."], "caution": "Some of these results are doubtful; see the notes after them.", "structure": {"cell": {"a": 9.962, "b": 5.846, "c": 10.102, "beta": 109.28}, "sites": [["Ba", "4c", 0.1249, 0, 0.3788], ["Ba", "4c", 0.2129, 0.4694, 0.1466], ["Cu", "4c", 0.0984, 0.4635, 0.7822], ["Mo", "2a", 0, 0.9521, 0], ["Mo", "2b", 0, 0.5155, 0.5], ["O", "4c", 0.0418, 0.171, 0.8843], ["O", "4c", 0.0537, 0.7071, 0.8941], ["O", "4c", 0.098, 0.4961, 0.364], ["O", "4c", 0.1195, 0.2765, 0.6209], ["O", "4c", 0.1285, 0.7385, 0.5991], ["O", "4c", 0.1946, 0.9541, 0.1238]], "relaxed_in": "r²SCAN+U (U = 3 eV on Cu and 2.7 eV on Mo)", "starting_structure": "a calculated one from the Alexandria database"}, "values": {"magnetic_order": "antiferromagnetic", "kind_of_order_is_decided_in_this_method": true, "net_moment_μB_per_formula_unit": 0.0, "site_moments_μB": {"Cu": [0.67, -0.67], "O4": [0.1, -0.1], "O3": [0.09, -0.09], "O2": [0.06, -0.06], "O6": [0.05, -0.05]}, "list_of_orders": [{"order": "the ground state's order (spins opposed in all of the Cu–Cu pairs at 5.32 Å and half at 5.38 Å)", "energy_meV_per_magnetic_atom": -3.7}, {"order": "spins opposed in half of the Cu–Cu pairs at 5.32 Å and none at 5.38 Å", "energy_meV_per_magnetic_atom": -3.4}, {"order": "spins opposed in none of the Cu–Cu pairs at 5.32 Å and half at 5.38 Å", "energy_meV_per_magnetic_atom": -3.2}, {"order": "spins opposed in all of the Cu–Cu pairs at 5.32 Å and all at 5.38 Å", "energy_meV_per_magnetic_atom": -3.0}, {"order": "parallel spins", "energy_meV_per_magnetic_atom": 0}]}, "ground_state": {"method": "r²SCAN+U", "program": "dft", "energy_above_hull_meV_per_atom": 35}, "notes_on_the_results": {"notes": ["By their coarse meshes of k-points, the list's energies can be several meV off.", "The crystal's relaxation began in space group R-3m with 20 atoms in the primitive cell, and didn't keep that symmetry.", "Spins are opposed in all of the Cu–Cu pairs at 5.32 Å and in half at 5.38 Å. The spins form (001) layers 4.2 to 5.4 Å apart, two up and two down.", "This is the lowest state found from 11 collinear starts. The list's distances and energies, per Cu, are from rougher runs with fewer k-points, on the structure relaxed from parallel spins. With the full k-points, and relaxed only where that promised a gain, this state lies 3.7 meV per Cu below parallel spins. Relaxing this order promised next to no gain, so its structure is the one to which the parallel start relaxed. The list leaves out further states, from −2.5 up.", "The electrons with a U may settle in several states, and this is the lowest that a search found in this cell. The orbitals with a U have less symmetry than the starting structure, and the atoms were free to follow. A run that starts from free atoms' orbitals, with high parallel spins, ends instead in a metal. That lies 20 meV per atom above the lowest state that a search of the orbitals finds, with both on a starting guess that a learned potential had relaxed and DFT hadn't."]}}